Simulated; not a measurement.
{"formula": "LaAlO3", "space_group": "R-3c", "property": "the elastic constants, and the bulk, shear and Young's moduli", "method": {"name": "small strains, starting from the crystal as relaxed in vdW-DF3-opt2", "program": "VASP 6.6.1", "run_in": "vdW-DF3-opt2", "as_run": ["VASP strained the relaxed crystal, in vdW-DF3-opt2."], "in_general": "The cell is strained slightly along each independent direction, its atoms are relaxed, and the elastic constants are read from the stresses, in the ground state's own method and magnetic order. The moduli are Hill's means for a dense polycrystal at 0 K. They say how a perfect crystal gives at first, and nothing of when it yields or breaks. Our DFT code, VASP or ABINIT gives the forces and stresses, and our own scripts fit the constants to them. Outside our DFT code they also relax the atoms, and they correct VASP's stress for its cutoff."}, "notes": ["VASP strained the relaxed crystal, in vdW-DF3-opt2."], "caution": "Some of these results are doubtful; see the notes after them.", "structure": {"cell": {"a": 5.373, "c": 13.105}, "sites": [["La", "6a", 0, 0, 0.25], ["Al", "6b", 0, 0, 0], ["O", "18e", 0.4664, 0, 0.25]], "relaxed_in": "vdW-DF3-opt2", "starting_structure": "a measured one from the Crystallography Open Database"}, "values": {"bulk_modulus_in_GPa": 192, "shear_modulus_in_GPa": 95, "Young's_modulus_in_GPa": 245}, "notes_on_the_results": {"notes": ["Elastic constants in GPa (atoms relaxed under strains of about 1%, x along a and y in the plane of a and b): C₁₁ = 325, C₁₂ = 144, C₁₃ = 99.8, C₃₃ = 389, C₄₄ = 115, C₁₄ = 54.4.", "A polycrystal, by Hill's mean: bulk modulus 192 GPa, shear modulus 95.4 GPa, Young's modulus 245 GPa, Poisson's ratio 0.29. The crystal is so anisotropic that the mean is only a rough guide, since Reuss's and Voigt's bounds put the shear modulus between 80.3 and 110 GPa."]}, "run_times": {"this_calculation": ["The learned potential PET-OMat, finite-difference Hessian to precondition DFT's relaxation, 5 runs (10 atoms): 11 to 13 s each on 4 vCPUs (AMD EPYC), summing to 59 s.", "VASP, vdW-DF3-opt2 relaxation in a fixed cell for the elastic constants, 5 runs (10 atoms, 6×6×6 k-mesh): from 91 s (2 steps) to 13 min (11 steps) on 16 vCPUs (AMD EPYC), summing to 39 min.", "Together these used 10 vCPU-hours."]}}